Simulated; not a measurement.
{"formula": "InAs", "space_group": "F-43m", "property": "the optical frequencies, with the atoms that move in each", "method": {"name": "lattice dynamics at Γ, starting from the crystal as relaxed in vdW-DF3-opt2", "program": "VASP 6.6.1", "run_in": "vdW-DF3-opt2", "as_run": ["VASP calculated the vibrations at Γ from displacements in vdW-DF3-opt2, for the relaxed crystal."], "in_general": "The harmonic frequencies at the zone centre of the primitive cell are calculated in the ground state's own method and magnetic order, for a metal or an insulator. They leave out the longitudinal shift, anharmonicity and the rest of the zone, so they can't show that a crystal is stable. Against 15 or more crystals' measurements, r²SCAN's and HSE06's highest frequency was typically 2 or 3% off, more if soft. Our DFT code gives the force constants, or VASP the forces on displaced atoms, from which our own scripts take them. The scripts impose the crystal's symmetry and the acoustic sum rule, and find the modes."}, "notes": ["VASP calculated the vibrations at Γ from displacements in vdW-DF3-opt2, for the relaxed crystal."], "values": {"lowest_optical_vibration_at_Γ_in_cm⁻¹": 204, "highest_vibration_at_Γ_without_the_longitudinal_shift_in_cm⁻¹": 204}, "structure": {"cell": {"a": 6.134}, "sites": [["In", "4a", 0, 0, 0], ["As", "4c", 0.25, 0.25, 0.25]], "relaxed_in": "vdW-DF3-opt2", "starting_structure": "a measured one from the Crystallography Open Database"}, "notes_on_the_results": {"notes": ["Optical vibrations at Γ in cm⁻¹: 204 (×3). Its kinetic energy is 61% As and 39% In.", "Each element's frequency in cm⁻¹, if one of its atoms moved in every primitive cell, all in step, with the other atoms held, as a root mean square over sites and directions: In 128 and As 159. The root mean square of all the frequencies at Γ, with the three acoustic ones as zero, is 144 cm⁻¹."]}, "run_times": {"this_calculation": ["VASP, vdW-DF3-opt2 forces in one displaced cell for Γ phonons, 2 runs (2 atoms, 15×15×15 k-mesh): 1.8 to 2.3 min each on 16 vCPUs (AMD EPYC)."]}}